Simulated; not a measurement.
{"formula": "HgGa2S4", "space_group": "I-4", "property": "infrared spectrum", "method": {"name": "r²SCAN, from the harmonic vibrations at Γ and the Born charges", "program": "dft", "known_error": "In our tests of r²SCAN on 200 measured infrared and Raman lines of 41 crystals, half of the frequencies were within 1.6% and nine in ten within 7%, soft ones worst, but no intensity was compared with a measurement."}, "notes": ["By symmetry, the optical modes are 3A, seen in Raman spectra alone; and 5B + 5E, seen in both Raman and infrared spectra.", "Only a few kinds of bond are examined in naming a mode's motion, so it may also stretch others.", "The lines are at their harmonic, transverse frequencies. Stability away from Γ wasn't calculated. Intensities are areas, averaged over directions and for a mole of the formula as it's written. A relative one has the largest as 100, and is null where symmetry forbids the line. Brackets give the direction of the field that is absorbed. Only the main shares of the kinetic energy are given.", "The values leave out spin–orbit coupling.", "The remaining notes are on the crystal's structure and ground state.", "The gap in r²SCAN is typically 20 to 30% too narrow, by our tests."], "caution": "The crystal's structure or ground state is in some doubt; see the notes after the results.", "structure": {"cell": {"a": 5.588, "c": 10.26}, "sites": [["Hg", "2a", 0, 0, 0], ["Ga", "2b", 0, 0, 0.5], ["Ga", "2c", 0, 0.5, 0.25], ["S", "8g", 0.2306, 0.2269, 0.6365]], "relaxed_in": "r²SCAN", "starting_structure": "a measured one from the Crystallography Open Database"}, "values": {"infrared_active_lines": 10, "strongest_line_cm-1": 310, "its_intensity_km_per_mol": 1101, "total_intensity_km_per_mol": 2345, "highest_polar_longitudinal_frequency_cm-1": 387, "lines": [{"frequency_cm-1": 54, "symmetry": "B (∥ c)", "relative_intensity": 0, "raman_active": true, "kinetic_energy": "Hg 51%, Ga 34%, S 15%"}, {"frequency_cm-1": 59, "symmetry": "E (⊥ c)", "relative_intensity": 5, "raman_active": true, "kinetic_energy": "Hg 48%, S 27%, Ga 25%"}, {"frequency_cm-1": 132, "symmetry": "E (⊥ c)", "relative_intensity": 1, "raman_active": true, "kinetic_energy": "Ga 70%, S 28%"}, {"frequency_cm-1": 158, "symmetry": "B (∥ c)", "relative_intensity": 10, "raman_active": true, "kinetic_energy": "Ga 61%, S 38%"}, {"frequency_cm-1": 216, "symmetry": "A", "relative_intensity": null, "raman_active": true, "kinetic_energy": "S 100%"}, {"frequency_cm-1": 223, "symmetry": "E (⊥ c)", "relative_intensity": 20, "raman_active": true, "kinetic_energy": "S 79%"}, {"frequency_cm-1": 235, "symmetry": "B (∥ c)", "relative_intensity": 19, "raman_active": true, "kinetic_energy": "S 58%, Ga 37%"}, {"frequency_cm-1": 300, "symmetry": "A", "relative_intensity": null, "raman_active": true, "kinetic_energy": "S 100%"}, {"frequency_cm-1": 310, "symmetry": "E (⊥ c)", "relative_intensity": 100, "raman_active": true, "kinetic_energy": "S 58%, Ga 42%", "motion": "stretches Ga–S"}, {"frequency_cm-1": 312, "symmetry": "B (∥ c)", "relative_intensity": 23, "raman_active": true, "kinetic_energy": "S 82%, Ga 18%", "motion": "stretches Ga–S"}, {"frequency_cm-1": 354, "symmetry": "A", "relative_intensity": null, "raman_active": true, "kinetic_energy": "S 100%", "motion": "stretches Ga–S"}, {"frequency_cm-1": 356, "symmetry": "E (⊥ c)", "relative_intensity": 17, "raman_active": true, "kinetic_energy": "S 80%, Ga 20%", "motion": "stretches Ga–S"}, {"frequency_cm-1": 363, "symmetry": "B (∥ c)", "relative_intensity": 17, "raman_active": true, "kinetic_energy": "S 80%, Ga 20%", "motion": "stretches Ga–S"}]}, "ground_state": {"method": "r²SCAN", "program": "dft", "energy_above_hull_meV_per_atom": 0, "magnetic_order": "none"}, "notes_on_the_results": {"notes": ["The Born charges, as means over directions and each element's atoms, are 2.53 for Hg, 2.72 for Ga and −1.99 for S. A line's dipole needn't follow from the mean Born charges, since their principal values run from −2.64 to −1.07 for S.", "The remaining notes are on the crystal's structure and ground state.", "Learned potentials relaxed some other structures of this formula and put them higher, and DFT didn't calculate them, so one may still be lower."]}, "run_times": {"this_property": ["r²SCAN DFPT Γ-point phonons, permittivity and Born charges with their ground state (7 atoms, 5×5×5 k-mesh, further k-points of its own for the field's response): 44 s on 4 vCPUs (AMD EPYC 9R45)."]}}